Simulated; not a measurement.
{"formula": "La4CoAl", "space_group": "F-43m", "property": "relaxed structure and formation energy", "method": {"name": "r²SCAN", "program": "dft", "known_error": "On magnetic metals in our tests, it missed measured formation enthalpies by 0.08 eV per atom and volumes by 2% on average. Its competing phases and elements may have used any of our builds. Put on one zero, their energies agreed within 0.13 meV per atom in nine of ten, but about one magnetic run in fifty ended in another state."}, "notes": ["A learned potential took the relaxation's first steps, and DFT finished it. No distortion of lower symmetry was looked for, except any that an order of spins or orbitals brings, so the crystal may be unstable against one.", "The hull is built from a list of measured and predicted phases of these elements, in the same method. Most of those were relaxed by a learned potential and then loosely by DFT, which in a few left the potential's cell as it was.", "In our tests the cohesive energies of 22 transition metals missed by 0.4 eV per atom on average, and a compound carries its elements' errors in proportion.", "The states at the Fermi level are averaged over about 0.1 eV.", "A label such as La1 counts that element's sites, in the structure's order.", "The formation energy is relative to double hcp La, ferromagnetic fcc Co (lower in r²SCAN than its usual form) and fcc Al.", "Our list of phases has no other structure of this formula, so none was compared.", "r²SCAN puts the magnetic metals Cr, Fe and Co too low in energy beside many of their compounds, so one that has been made can seem unstable, most of all where that element is among its competing phases. In our tests, the formation energies of CoSb, Co₂P, Zr₂Co, HfCo₂, FeGe, FeSi and Cr₃Si lay about 0.1 to 0.2 eV per atom above measured ones, but those of Pt's alloys with Cr or Fe (CrPt₃, FePt, FePt₃ and Fe₃Pt) lay about as far below."], "caution": "Some of these results are doubtful; see the notes after them.", "structure": {"cell": {"a": 13.896}, "sites": [["La", "16e", 0.0977, 0.0977, 0.0977], ["La", "24f", 0.311, 0, 0], ["La", "24g", 0.556, 0.25, 0.25], ["Co", "16e", 0.8879, 0.8879, 0.8879], ["Al", "16e", 0.3228, 0.3228, 0.3228]], "relaxed_in": "r²SCAN", "before_relaxation": {"source": "a guess, made by putting other elements into a known structure and scaling its cell", "space_group": "F-43m", "cell": {"a": 13.94}, "sites": [["La", "16e", 0.1001, 0.1001, 0.1001], ["La", "24f", 0.3137, 0, 0], ["La", "24g", 0.5524, 0.25, 0.25], ["Co", "16e", 0.8905, 0.8905, 0.8905], ["Al", "16e", 0.3232, 0.3232, 0.3232]]}}, "values": {"formation_energy_eV_per_atom": -0.158, "energy_above_hull_meV_per_atom": 41, "cohesive_energy_eV_per_atom": 4.17, "band_gap_eV": 0.0, "states_at_fermi_level_per_eV_per_atom": 1.01, "unenhanced_sommerfeld_coefficient_mJ_per_K2_per_mol_of_atoms": 2.38, "density_g_per_cm3": 6.35, "volume_Å3_per_atom": 27.95, "magnetic_order": "ferromagnetic", "kind_of_order_is_decided_in_this_method": true, "net_moment_μB_per_formula_unit": 0.69, "dimensions_of_bonding": 3, "is_polar": false, "nearest_neighbours_Å": {"La–Co": 2.82, "Al–Al": 2.86, "La–Al": 3.49}, "neighbours": {"La1": "3 Co at 2.93 Å, 3 Al at 3.50 Å and 9 La (3 at 3.53, 3 at 3.68 and 3 at 3.84 Å)", "La2": "2 Al at 3.49 Å, 10 La (2 at 3.53, 4 at 3.66 and 4 at 3.72 Å) and 2 Co at 3.53 Å", "La3": "2 Co at 2.82 Å (148° apart), 2 Al at 3.54 Å and 10 La (4 at 3.66, 2 at 3.68 and 4 at 3.81 Å)", "Co": "9 La (3 at 2.82, 3 at 2.93 and 3 at 3.53 Å)", "Al": "3 Al at 2.86 Å and 9 La (3 at 3.49, 3 at 3.50 and 3 at 3.54 Å) [icosahedron]"}, "lowest_mixture_of_other_formulas": [{"formula": "La4Co", "space_group": "I4_1/amd", "share_of_atoms": 0.476, "formation_energy_eV_per_atom": -0.05, "structure_is_from": "Alexandria"}, {"formula": "La3Al", "space_group": "P6_3/mmc", "share_of_atoms": 0.381, "formation_energy_eV_per_atom": -0.259, "structure_is_from": "the Materials Project"}, {"formula": "CoAl", "space_group": "Pm-3m", "share_of_atoms": 0.143, "formation_energy_eV_per_atom": -0.537, "structure_is_from": "the Materials Project"}], "energy_above_that_mixture_meV_per_atom": 41}, "notes_on_the_results": {"notes": ["DFT often gives a metal weak moments that the real one lacks, so this one's may not be real."]}, "run_times": {"relaxation_and_ground_state": ["The learned potential PET-OMat, first guess at the structure, which DFT may not use (24 atoms): 7 s on 4 vCPUs (AMD EPYC).", "r²SCAN single point, 2 runs (24 atoms): 22 s (4×4×4 k-mesh, light settings) and 34 s (16 k-points, spin-polarised) on 4 vCPUs (Intel Xeon).", "r²SCAN single point, 45 runs (spin-polarised): from 34 s to 4.8 min (both of those: 24 atoms, 4×4×4 k-mesh, light settings) on 16 vCPUs, summing to 1.8 h.", "r²SCAN relaxation (24 atoms, 4×4×4 k-mesh, spin-polarised, 4 steps): 1.7 min on 16 vCPUs (Intel Xeon).", "r²SCAN single point, 3 runs (24 atoms, 4×4×4 k-mesh, spin-polarised, light settings): 3.3 to 6.0 min each on 16 vCPUs (Intel Xeon), summing to 13 min.", "r²SCAN single point with band energies (24 atoms, 128 k-points, bands at 32 k-points, spin-polarised): 2.2 min on 16 vCPUs (Intel Xeon).", "Together these used 34 vCPU-hours."]}}